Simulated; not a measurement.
{"formula": "C12H14N4O4", "space_group": "Fdd2", "property": "relaxed structure and formation energy", "method": {"name": "r²SCAN+rVV10", "program": "dft", "known_error": "On molecular and organic crystals with hydrogen in our tests, none with a Hubbard U, it put 14 formation energies 0.1 eV per atom below their measured enthalpies, and made volumes 5% too small, on average. Its competing phases and elements may have used any of our builds. Put on one zero, their energies agreed within 0.13 meV per atom in nine of ten, but about one magnetic run in fifty ended in another state."}, "notes": ["The hull is built from a list of measured and predicted phases of these elements, in the same method. Most of those were relaxed by a learned potential and then loosely by DFT, which in a few left the potential's cell as it was.", "The formation energy leaves out zero-point energy, which matters with so much hydrogen, and in our tests those of compounds rich in N–H bonds lay 0.06 to 0.19 eV per atom below their measured enthalpies.", "The cohesive energy is relative to free atoms, and not to free molecules.", "An organic compound can lie far above the hull and still keep, since its bonds change only over high barriers.", "The groups are judged by their atoms' distances, and leave out bonds to metals.", "A label such as C1 counts that element's sites, in the structure's order.", "The formation energy is relative to graphite, H₂ molecules, O₂ molecules and N₂ molecules.", "Our list of phases has no other structure of this formula, so none was compared.", "In a crystal of molecules, the gap in r²SCAN+rVV10 was typically 35 to 45% narrower than by G₀W₀ in our tests."], "values": {"formation_energy_eV_per_atom": -0.284, "energy_above_hull_meV_per_atom": 210, "cohesive_energy_eV_per_atom": 4.87, "band_gap_eV": 3.04, "gap_is_direct": false, "least_direct_gap_eV": 3.21, "density_g_per_cm3": 1.53, "volume_Å3_per_atom": 8.87, "magnetic_order": "none", "covalent_groups_of_non_metals_per_formula_unit": {"C12H10N4O2": 1, "H2O": 2}, "dimensions_of_bonding": 0, "is_polar": true, "nearest_neighbours_Å": {"H–O": 0.98, "H–N": 1.04, "C–H": 1.08, "C–O": 1.23, "C–N": 1.34, "C–C": 1.39}, "neighbours": {"C1 and C6": "1 H at 1.08 to 1.09 Å, 1 N at 1.34 Å and 1 C at 1.39 Å (N–C–C 123 to 124°)", "C2": "3 C (2 at 1.39 and 1 at 1.49 Å)", "C3": "1 O at 1.23 Å, 1 N at 1.35 Å and 1 C at 1.49 Å", "C4 and C5": "1 H at 1.08 Å and 2 C at 1.39 Å (C–C–C 118 to 119°)", "H1, H3, H4 and H7": "1 C at 1.08 to 1.09 Å", "H2": "1 N at 1.04 Å, facing 1 O at 1.76 Å (N–H···O 170°)", "H5": "1 O at 0.98 Å, facing 1 O at 1.81 Å (O–H···O 160°)", "H6": "1 O at 0.99 Å, facing 1 N at 1.88 Å (O–H···N 160°)", "O1": "1 C at 1.23 Å", "O2": "2 H at 0.98 and 0.99 Å (103° apart)", "N1": "1 H at 1.04 Å, 1 C at 1.35 Å and 1 N at 1.38 Å (C–N–N 118°)", "N2": "2 C at 1.34 Å (118° apart)"}, "lowest_mixture_of_other_formulas": [{"formula": "NH4CH2O2N", "space_group": "Ibam", "share_of_atoms": 0.485, "formation_energy_eV_per_atom": -0.731, "structure_is_from": "the Materials Project"}, {"formula": "C", "share_of_atoms": 0.309}, {"formula": "NH3·H2O", "space_group": "Pbca", "share_of_atoms": 0.206, "formation_energy_eV_per_atom": -0.675}], "energy_above_that_mixture_meV_per_atom": 210}, "structure": {"cell": {"a": 23.927, "b": 27.971, "c": 3.604}, "sites": [["C", "16b", 0.0015, 0.1921, 0], ["C", "16b", 0.0095, 0.1074, 0.9218], ["C", "16b", 0.0173, 0.4406, 0.4376], ["C", "16b", 0.023, 0.3528, 0.5082], ["C", "16b", 0.0655, 0.1145, 0.831], ["C", "16b", 0.0861, 0.1608, 0.8309], ["H", "16b", 0.0232, 0.2763, 0.5625], ["H", "16b", 0.0524, 0.0238, 0.6921], ["H", "16b", 0.0668, 0.3568, 0.578], ["H", "16b", 0.0931, 0.0853, 0.7599], ["H", "16b", 0.1005, 0.4968, 0.7608], ["H", "16b", 0.1045, 0.2501, 0.8136], ["H", "16b", 0.1293, 0.1675, 0.7586], ["O", "16b", 0.0648, 0.4456, 0.5654], ["O", "16b", 0.1157, 0.0189, 0.4446], ["N", "16b", 0.0124, 0.0223, 0.8039], ["N", "16b", 0.0552, 0.1992, 0.9141]], "relaxed_in": "r²SCAN+rVV10", "before_relaxation": {"source": "a measured one from the Crystallography Open Database", "space_group": "Fdd2", "cell": {"a": 24.163, "b": 28.149, "c": 3.718}, "sites": [["C", "16b", 0.0019, 0.1915, 0], ["C", "16b", 0.0102, 0.1071, 0.9475], ["C", "16b", 0.0164, 0.4408, 0.4667], ["C", "16b", 0.0222, 0.3531, 0.5143], ["C", "16b", 0.0653, 0.1139, 0.8643], ["C", "16b", 0.0856, 0.1602, 0.8531], ["H", "16b", 0.0206, 0.2816, 0.5502], ["H", "16b", 0.0457, 0.0225, 0.7377], ["H", "16b", 0.0604, 0.3564, 0.569], ["H", "16b", 0.0888, 0.0876, 0.8158], ["H", "16b", 0.0977, 0.4993, 0.7728], ["H", "16b", 0.1018, 0.2516, 0.7941], ["H", "16b", 0.1235, 0.1648, 0.7948], ["O", "16b", 0.0628, 0.4459, 0.5975], ["O", "16b", 0.1151, 0.0198, 0.4608], ["N", "16b", 0.0121, 0.0227, 0.8289], ["N", "16b", 0.0546, 0.1989, 0.9204]]}}, "measured": ["Measured at 120 K: a = 24.163 Å, b = 28.149 Å and c = 3.718 Å (Quiroga et al., Acta Crystallographica E, 2007; COD 2212873). The relaxed volume is 4.6% smaller. In the measured cell, the relaxed fractional coordinates put every atom but H within 0.08 Å of its measured place, and every H within 0.21 Å. A measured place of H is often rough, above all where it was found with X-rays, which hardly see H and put it too near the atom that it is bonded to."], "notes_on_the_results": {"notes": ["DFT reaches this structure both by itself and after a learned potential has taken the relaxation's first steps. No distortion of lower symmetry was looked for, except any that an order of spins or orbitals brings, so the crystal may be unstable against one.", "The strongest bonds, judged by their lengths, form separate C₁₂H₁₀O₂N₄ and H₂O groups, and the shortest contact between those is H–O at 1.76 Å. Between atoms other than H it is O–O at 2.75 Å.", "No moments survive from a start with parallel spins.", "The band gap is indirect, from a point near k = (1, 1, 0.04) to a point near k = (0, 0, 0.5). The least direct gap lies at a point near k = (0, 0, 0.5). Here k is in the reciprocal axes of the conventional cell."]}, "run_times": {"relaxation_and_ground_state": ["The learned potential PET-MAD, first guess at the structure, which DFT may not use (68 atoms): 50 s on 4 vCPUs (AMD EPYC).", "r²SCAN+rVV10 single point, 2 runs (68 atoms, 24 k-points, spin-polarised): 10 to 32 s each on 16 vCPUs.", "r²SCAN+rVV10 relaxation, 5 runs (68 atoms): from 13 s (20 k-points, 2 steps) to 62 s (80 k-points, 2 steps) on 16 vCPUs, summing to 2.6 min.", "r²SCAN+rVV10 single point with band energies, 3 runs (68 atoms, 20 k-points): from 27 s (bands at 13 k-points) to 37 s (bands at 31 k-points) on 16 vCPUs (Intel Xeon), summing to 96 s.", "Together these used 82 vCPU-minutes."]}}